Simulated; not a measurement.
{"formula": "Fr2ThF6", "space_group": "P-62m", "property": "refractive index and optical absorption", "method": {"name": "r²SCAN by independent particles, moved to HSE06's gap, without excitons, local fields, phonons or spin–orbit coupling", "program": "dft", "known_error": "In our tests on 54 crystals with direct gaps over 1.2 eV, it missed the refractive index measured below the gap by 3% on average, while Abbe numbers were about a quarter too high, and absorption near the edge was often only half the measured."}, "notes": ["The onsets rest on HSE06's gap, which is too narrow in such halides, and leave out excitons, which lower a real edge and so take back part of that error. In our tests on five, that gap lay from 1.5 eV under the measured edge of absorption to 0.3 above it.", "The remaining notes are on the crystal's structure and ground state.", "Nearly all the compounds of Fr from which the hull is built are copies of like elements' compounds, so a missing competing phase is likelier than usual.", "The gap of a halide in r²SCAN is typically 25 to 35% too narrow, by our tests."], "caution": "Some of these results are doubtful; see the notes after them.", "structure": {"cell": {"a": 7.355, "c": 3.897}, "sites": [["Fr", "2c", "1/3", "2/3", 0], ["Th", "1b", 0, 0, 0.5], ["F", "3f", 0.205, 0, 0], ["F", "3g", 0.6898, 0, 0.5]], "relaxed_in": "r²SCAN", "starting_structure": "a guess, made by putting other elements into another crystal's structure, with its cell estimated from like compounds, by learned potentials and a fit to DFT's volumes"}, "values": {"refractive_index_at_long_wavelengths": 1.59, "electronic_permittivity": 2.53, "refractive_index_at_589_nm": 1.6, "refractive_index_at_589_nm_by_polarisation": {"across c": 1.59, "along c": 1.61}, "birefringence_at_long_wavelengths": 0.016, "birefringence_at_589_nm": 0.017, "abbe_number": 82, "onset_of_direct_absorption_at_1_per_μm_eV": 8.25, "onset_above_band_gap_eV": 0.16, "onset_of_direct_absorption_at_10_per_μm_eV": 8.96, "direct_absorption_at_589_nm_per_μm": 0, "efficiency_of_an_ideal_solar_cell_0.5_μm_thick_by_direct_absorption_percent": 0.0}, "ground_state": {"method": "r²SCAN", "program": "dft", "energy_above_hull_meV_per_atom": 0, "magnetic_order": "none"}, "notes_on_the_results": {"notes": ["Every transition is moved up by 1.35 eV, which makes the least direct gap 8.21 eV, as in HSE06. The band gap in HSE06 is 8.10 eV, and without phonons nothing is absorbed between the two.", "The transition across r²SCAN's least direct gap, at Γ, is allowed: its Kane energy 2|p|²/m is 1.53 eV, as a mean over polarisations (0.00 across c and 4.6 along c). That is summed over the 2 transitions within about 0.03 eV of the lowest. Another strong transition lies only 0.05 eV higher, and isn't counted.", "The polarisations' onsets lie close together: their spread, from where one reaches 1 per μm to where all do, is 0.06 eV.", "Up to 15 eV, the mean ε₂, smoothed by 0.1 eV, has peaks of 1.9 at 9.4 eV, 1.9 at 10.9 eV and 5.0 at 14.2 eV.", "Spin–orbit coupling, which is left out, narrows the least direct gap by 0.39 eV, and may move the onsets by as much."]}, "run_times": {"this_property": ["HSE06 single point with band energies (9 atoms, 45 k-points, bands at 5 k-points): 13 s on 16 vCPUs (AMD EPYC).", "r²SCAN single point with independent-particle optics, 2 runs (9 atoms, 112 k-points): 10 s (1 k-point for the optics, 38 empty bands) and 3.4 min (53 empty bands, k·p interpolation between the k-points) on 4 vCPUs (AMD EPYC).", "Together these used 18 vCPU-minutes."]}}